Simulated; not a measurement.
{"formula": "PbB12H12", "space_group": "P31c", "property": "relaxed structure and formation energy", "method": {"name": "r²SCAN", "program": "our DFT code", "known_error": "On compounds other than oxides and halides in our tests, it missed measured formation enthalpies by 0.06 eV per atom and volumes by 1.6% on average. Its competing phases and elements may have used any of our builds. Put on one zero, their energies agreed within 0.13 meV per atom in nine of ten, but about one magnetic run in fifty ended in another state."}, "notes": ["A learned potential took the relaxation's first steps, and DFT finished it. No distortion of lower symmetry was looked for, except any that an order of spins or orbitals brings, so the crystal may be unstable against one.", "The values with spin–orbit coupling rest on a further run, with no atom moved. All the others leave it out. In our tests on six compounds, our DFT code and VASP differed by 0.01 eV per atom on average in the coupling's effect on the formation energy.", "The hull is built from a list of measured and predicted phases of these elements, in the same method. Most of those were relaxed by a learned potential and then loosely by DFT, which in a few left the potential's cell as it was.", "Without spin–orbit coupling, which lowers free atoms of Tl, Pb, Bi and Po, the cohesive energy is too high.", "The formation energy leaves out zero-point energy, which matters with so much hydrogen.", "A label such as B1 counts that element's sites, in the structure's order.", "The formation energy is relative to fcc Pb, α-rhombohedral B and H₂ molecules.", "Our list of phases has no other structure of this formula, so none was compared.", "The gap in r²SCAN is typically 20 to 30% too narrow, by our tests.", "With spin–orbit coupling a gap in r²SCAN is usually too narrow, so it needn't be nearer the real one than the gap without."], "structure": {"cell": {"a": 7.058, "c": 11.474}, "sites": [["Pb", "2b", "1/3", "2/3", -0.0087], ["B", "6c", 0.0721, 0.4754, 0.3353], ["B", "6c", 0.1402, 0.7367, 0.3915], ["B", "6c", 0.1719, 0.5468, 0.4796], ["B", "6c", 0.2144, 0.7103, 0.2468], ["H", "6c", 0.005, 0.7862, 0.4124], ["H", "6c", 0.0614, 0.4617, 0.5639], ["H", "6c", 0.1128, 0.452, 0.812], ["H", "6c", 0.1294, 0.7427, 0.1644]], "relaxed_in": "r²SCAN", "before_relaxation": {"source": "a guess, made by putting other elements into another crystal's structure, and relaxing or resizing it with learned potentials", "space_group": "P31c", "cell": {"a": 7.046, "c": 11.448}, "sites": [["Pb", "2b", "1/3", "2/3", 0], ["B", "6c", 0.0715, 0.4731, 0.3352], ["B", "6c", 0.1382, 0.7349, 0.3914], ["B", "6c", 0.1722, 0.5457, 0.4796], ["B", "6c", 0.2132, 0.7096, 0.2469], ["H", "6c", 0.0025, 0.7841, 0.4127], ["H", "6c", 0.0629, 0.4592, 0.5646], ["H", "6c", 0.1129, 0.4495, 0.8116], ["H", "6c", 0.1278, 0.7418, 0.1641]]}}, "values": {"formation_energy_eV_per_atom": -0.203, "energy_above_hull_meV_per_atom": 0, "cohesive_energy_eV_per_atom": 4.41, "band_gap_eV": 4.39, "gap_is_direct": false, "least_direct_gap_eV": 4.51, "density_g_per_cm3": 2.34, "volume_Å3_per_atom": 9.9, "magnetic_order": "none", "formation_energy_with_spin_orbit_eV_per_atom": -0.188, "band_gap_with_spin_orbit_eV": 3.5, "least_direct_gap_with_spin_orbit_eV": 3.6, "dimensions_of_bonding": 3, "is_polar": true, "nearest_neighbours_Å": {"B–H": 1.19, "Pb–H": 2.57}, "neighbours": {"Pb": "12 H (9 at 2.57 to 2.66 and 3 at 3.02 Å)", "B1, B2, B3 and B4": "1 H at 1.19 to 1.20 Å and 5 B at 1.76 to 1.78 Å", "H1": "1 B at 1.19 Å and 1 Pb at 3.02 Å", "H2, H3 and H4": "1 B at 1.20 Å and 1 Pb at 2.57 to 2.66 Å"}, "shortest_distances_of_other_pairs_Å": {"Pb–B": 3.09}, "lowest_mixture_of_other_formulas": [{"formula": "B14H16", "space_group": "C2/c", "share_of_atoms": 0.9, "formation_energy_eV_per_atom": -0.108, "structure_is_by_analogy": true}, {"formula": "B", "share_of_atoms": 0.06}, {"formula": "Pb", "share_of_atoms": 0.04}], "energy_above_that_mixture_meV_per_atom": -105}, "notes_on_the_results": {"notes": ["The relaxed crystal is itself among the listed phases, one built by analogy with a form of SrB₁₂H₁₂.", "No moments survive from a start with parallel spins.", "The band gap is indirect, from Γ to a point near k = (0.33, 0.33, 0.08). The least direct gap lies at K. Here k is in the reciprocal axes of the conventional cell."]}, "run_times": {"relaxation_and_ground_state": ["The learned potential PET-MAD, first guess at the structure, which DFT may not use (50 atoms): 12 s on 4 vCPUs (Intel Xeon).", "Our DFT code, r²SCAN single point (50 atoms, 32 k-points, spin-polarised): 12 s on 16 vCPUs (AMD EPYC).", "Our DFT code, r²SCAN single point (50 atoms, 18 k-points): 12 s on 4 vCPUs (AMD EPYC).", "Our DFT code, r²SCAN relaxation, 2 runs (50 atoms): 11 s (32 k-points, 7 steps) and 12 s (81 k-points, 2 steps) on 16 vCPUs (AMD EPYC).", "Our DFT code, r²SCAN single point with band energies, 2 runs (50 atoms, 32 k-points): 10 s (bands at 10 k-points) and 12 s (bands at 25 k-points) on 16 vCPUs (AMD EPYC).", "Our DFT code, r²SCAN+SOC single point with band energies, 2 runs (50 atoms, 18 k-points): 16 s (bands at 11 k-points) and 18 s (with a search for the band edges over many further k-points) on 16 vCPUs (AMD EPYC).", "Together these used 26 vCPU-minutes."]}}